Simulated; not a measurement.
{"formula": "K2NpSnSe4", "space_group": "P2/m", "property": "refractive index and optical absorption", "method": {"name": "r²SCAN+rVV10 by independent particles, moved to HSE06's gap, without excitons, local fields, phonons or spin–orbit coupling", "program": "dft", "known_error": "We have no test on magnets, and in our tests on 54 other crystals with direct gaps over 1.2 eV, it missed the refractive index measured below the gap by 3% on average."}, "notes": ["In a magnet one shift for all transitions is crude, and those within an ion's own shell, which colour many such crystals, are missing. With Np, spin–orbit coupling could lower the edge by anything from almost nothing to about 1.2 eV, and no value from this spectrum is corrected for that. If p, d or f levels of Np form a band edge, spin–orbit coupling mixes them, which can brighten a weak or forbidden transition, though not one that parity forbids, and can shrink the spread between polarisations. r²SCAN+rVV10 misplaces the f levels of Np, so the transitions from or to them are unreliable.", "Spin–orbit coupling, which is left out, splits a partly filled f shell, and may change the gap and this spectrum markedly.", "The onsets share the error of HSE06's gap. We have no test on such magnets, and in our tests on four magnetic dioxides of actinides HSE06 missed the measured gap by 0.3 eV on average.", "The remaining notes are on the crystal's structure and ground state.", "A partly filled 5f shell has several states in r²SCAN, and a calculation can end in one that is up to 0.1 eV per atom above the lowest, with another gap and another ranking of the magnetic orders.", "The ground state's moments on neptunium are the spins alone, without the orbital moments that spin–orbit coupling brings. The real moments on neptunium, and their order, may be quite different, or they may vanish.", "r²SCAN puts the filled 5f levels of neptunium too high and the empty ones too low, so the real gap may be much wider than r²SCAN's.", "r²SCAN+rVV10 can choose the wrong magnetic order, or give one to a crystal that really has none."], "caution": "Some of these results are doubtful; see the notes after them.", "structure": {"cell": {"a": 7.511, "b": 4.262, "c": 7.798, "beta": 107.71}, "sites": [["K", "1a", 0, 0, 0], ["K", "1e", 0.5, 0.5, 0], ["Np", "1f", 0, 0.5, 0.5], ["Sn", "1g", 0.5, 0, 0.5], ["Se", "2m", 0.2249, 0, 0.7065], ["Se", "2n", 0.2458, 0.5, 0.2926]], "relaxed_in": "r²SCAN+rVV10", "starting_structure": "a calculated one from the Alexandria database"}, "values": {"refractive_index_at_long_wavelengths": 2.72, "electronic_permittivity": 7.48, "refractive_index_at_589_nm": 2.79, "refractive_index_at_589_nm_by_polarisation": {"at 18° from c": 2.56, "at 36° from a": 2.61, "along b": 3.19}, "birefringence_at_long_wavelengths": 0.625, "birefringence_at_589_nm": 0.631, "abbe_number": null, "onset_of_direct_absorption_at_1_per_μm_eV": 1.1, "onset_above_band_gap_eV": 0.12, "onset_of_direct_absorption_at_10_per_μm_eV": 2.96, "direct_absorption_at_589_nm_per_μm": 5.6, "efficiency_of_an_ideal_solar_cell_0.5_μm_thick_by_direct_absorption_percent": 27.7}, "ground_state": {"method": "r²SCAN+rVV10", "program": "dft", "energy_above_hull_meV_per_atom": 13, "magnetic_order": "antiferromagnetic"}, "notes_on_the_results": {"notes": ["Every transition is moved up by 0.45 eV, which makes the least direct gap 1.10 eV, as in HSE06. The band gap in HSE06 is 0.99 eV, and without phonons nothing is absorbed between the two.", "The transition across r²SCAN+rVV10's least direct gap is forbidden or nearly so: its Kane energy 2|p|²/m is under 0.01 eV. The first transition at that point whose mean Kane energy is 1 eV or more lies 2.36 eV higher.", "Some polarisation reaches 1 per μm at 1.10 eV, and at 2.35 eV all of them do, a spread of 1.25 eV. The first polarisation lies along b and the last perpendicular to the ab plane, 90° apart.", "Up to 8 eV, the mean ε₂, smoothed by 0.1 eV, has peaks of 3.3 at 1.3 eV, 10 at 3.7 eV and 9.0 at 5.5 eV.", "Light of 589 nm lies above the direct gap, so the index there is the real part of a complex one, which we haven't tested and which can change fast with the wavelength. The mean index rises by 0.2593 from 656 to 486 nm, for an Abbe number of 6.9, which doesn't count, since the crystal absorbs at or near those wavelengths.", "The mean indices, the absorption, its onsets and the efficiency are from n and k averaged over the three principal polarisations, whose permittivities are the eigenvalues of the complex tensor. The electronic permittivity is the mean of those eigenvalues in the static limit, and so needn't be the mean index squared. At 589 nm the three polarisations have indices of 2.57, 2.60 and 3.19, and coefficients 4πk/λ of 0.87, 6.9 and 9.1 per μm. The principal polarisations aren't all linear here, so their indices differ from those of linear ones, which give the birefringence. The onsets that are given for single polarisations are for linear ones, which needn't be these. Where the polarisations differ much, a real film or powder can be far from their mean, depending on its grains' size and orientation.", "Sunlight (AM1.5G) offers 49.1 mA/cm² above the band gap of 0.99 eV, of which a film 500 nm thick on a mirror, with no reflection at its front, absorbs 43.4 by direct transitions. With only the radiative loss of a perfect absorber with that gap, a film's efficiency would be 27.7%."]}, "run_times": {"this_property": ["HSE06 single point with band energies, 2 runs (16 atoms, 18 k-points, bands at 8 k-points, spin-polarised): 13 to 25 min each on 16 vCPUs (AMD EPYC).", "PBEsol+U single point, 2 runs (16 atoms, 6 k-points, spin-polarised): 11 s to 4.1 min each on 4 vCPUs.", "PBEsol+U search for the lowest filling of the orbitals (16 atoms, 6 k-points, spin-polarised, light settings): 3.5 min on 4 vCPUs (AMD EPYC).", "r²SCAN+rVV10 single point with independent-particle optics, 2 runs (16 atoms, 80 k-points, spin-polarised): 1.9 min (1 k-point for the optics, 50 empty bands) and 42 min (108 empty bands, k·p interpolation between the k-points) on 16 vCPUs (AMD EPYC).", "Together these used 22 vCPU-hours."]}}